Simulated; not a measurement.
{"formula": "Hf4RhPd", "space_group": "Cmmm", "property": "relaxed structure and formation energy", "method": {"name": "r²SCAN", "program": "dft", "known_error": "On alloys and other crystals with few anions or none in our tests, it missed measured formation enthalpies by 0.05 eV per atom and volumes by 1.5% on average. Its competing phases and elements may have used any of our builds. Put on one zero, their energies agreed within 0.13 meV per atom in nine of ten, but about one magnetic run in fifty ended in another state."}, "notes": ["A learned potential took the relaxation's first steps, and DFT finished it. No distortion of lower symmetry was looked for, except any that an order of spins or orbitals brings, so the crystal may be unstable against one.", "The values with spin–orbit coupling rest on a further run, with no atom moved. All the others leave it out.", "The hull is built from a list of measured and predicted phases of these elements, in the same method. Most of those were relaxed by a learned potential and then loosely by DFT, which in a few left the potential's cell as it was.", "In our tests the cohesive energies of 22 transition metals missed by 0.4 eV per atom on average, and a compound carries its elements' errors in proportion.", "The states at the Fermi level are averaged over about 0.1 eV.", "A label such as Hf1 counts that element's sites, in the structure's order.", "The formation energy is relative to hcp Hf, fcc Rh and fcc Pd (ferromagnetic in r²SCAN, unlike the real metal; the moments lower that metal by about 10 meV per Pd atom).", "Our list of phases has no other structure of this formula, so none was compared."], "structure": {"cell": {"a": 4.628, "b": 10.606, "c": 4.625}, "sites": [["Hf", "4i", 0, 0.3432, 0], ["Hf", "4j", 0, 0.1557, 0.5], ["Rh", "2a", 0, 0, 0], ["Pd", "2c", 0.5, 0, 0.5]], "relaxed_in": "r²SCAN", "before_relaxation": {"source": "a calculated one from the Open Quantum Materials Database", "space_group": "Cmmm", "cell": {"a": 4.656, "b": 10.602, "c": 4.651}, "sites": [["Hf", "4i", 0, 0.3429, 0], ["Hf", "4j", 0, 0.1562, 0.5], ["Rh", "2a", 0, 0, 0], ["Pd", "2c", 0.5, 0, 0.5]]}}, "values": {"formation_energy_eV_per_atom": -0.577, "energy_above_hull_meV_per_atom": 0, "cohesive_energy_eV_per_atom": 6.41, "band_gap_eV": 0.0, "states_at_fermi_level_per_eV_per_atom": 0.59, "unenhanced_sommerfeld_coefficient_mJ_per_K2_per_mol_of_atoms": 1.4, "density_g_per_cm3": 13.51, "volume_Å3_per_atom": 18.92, "magnetic_order": "none", "formation_energy_with_spin_orbit_eV_per_atom": -0.581, "band_gap_with_spin_orbit_eV": 0.0, "states_at_fermi_level_with_spin_orbit_per_eV_per_atom": 0.6, "dimensions_of_bonding": 3, "is_polar": false, "nearest_neighbours_Å": {"Hf–Pd": 2.84, "Hf–Rh": 2.84}, "neighbours": {"Hf1": "2 Pd at 2.85 Å, 2 Rh at 2.85 Å and 9 Hf at 3.04 to 3.33 Å", "Hf2": "2 Rh at 2.84 Å, 2 Pd at 2.84 Å and 9 Hf at 3.05 to 3.30 Å", "Rh": "8 Hf (4 at 2.84 and 4 at 2.85 Å) and 4 Pd at 3.27 Å", "Pd": "8 Hf (4 at 2.84 and 4 at 2.85 Å) and 4 Rh at 3.27 Å"}, "lowest_mixture_of_other_formulas": [{"formula": "Hf2Pd", "space_group": "I4/mmm", "share_of_atoms": 0.5, "formation_energy_eV_per_atom": -0.514, "structure_is_from": "the Materials Project"}, {"formula": "Hf2Rh", "space_group": "I4/mmm", "share_of_atoms": 0.5, "formation_energy_eV_per_atom": -0.641, "structure_is_by_analogy": true}], "energy_above_that_mixture_meV_per_atom": 0}, "notes_on_the_results": {"notes": ["The relaxed crystal is itself among the listed phases, one from OQMD.", "No lower state came from starting with parallel spins."]}, "run_times": {"relaxation_and_ground_state": ["The learned potential PET-MAD, first guess at the structure, which DFT may not use (6 atoms): 15 s on 4 vCPUs (AMD EPYC).", "r²SCAN single point, 5 runs (6 atoms): from 13 s (96 k-points, spin-polarised) to 26 s (864 k-points) on 4 vCPUs, summing to 97 s.", "r²SCAN relaxation (6 atoms, 320 k-points, 5 steps): 28 s on 4 vCPUs (AMD EPYC).", "r²SCAN relaxation (6 atoms, 864 k-points, 5 steps): 18 s on 16 vCPUs (AMD EPYC).", "r²SCAN single point with band energies (6 atoms, 420 k-points, bands at 324 k-points): 11 s on 16 vCPUs (AMD EPYC).", "r²SCAN single point with density of states (6 atoms, 192 k-points, 1,536-point k-mesh for the density of states): 20 s on 4 vCPUs (AMD EPYC).", "r²SCAN+SOC single point with density of states (6 atoms, 192 k-points, 1,536-point k-mesh for the density of states): 47 s on 16 vCPUs (AMD EPYC).", "Together these used 31 vCPU-minutes."]}}